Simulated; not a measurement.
{"formula": "CuAlOSe", "space_group": "P4/nmm", "property": "lattice thermal conductivity", "of": {"temperature_K": 300}, "method": {"name": "harmonic phonons by finite displacements in r²SCAN", "program": "Our DFT code for the forces and phonopy 4.13 for the interpolation, with our own scripts for the force constants and sums", "known_error": "In our tests of r²SCAN, 11 of 136 crystals with a measured structure had an imaginary mode, and in 7 crystals whose lowest mode was at 20i to 73i cm⁻¹, VASP's lay within 9 cm⁻¹ of it."}, "notes": ["The electrons are smeared by 0.15 eV, which weakens any anomaly that comes from the Fermi surface.", "In a metal an imaginary mode can depend on the functional: in our test on a compound without moments, one of about 70i cm⁻¹ in r²SCAN was a real 75 in PBEsol.", "The k-points can move a metal's low modes far: in our tests a denser mesh raised one by half in one metal, and made a large imaginary one real in another.", "The remaining notes are on the crystal's structure and ground state.", "r²SCAN puts Cu's and Ag's filled d levels too high, so such a compound's gap is typically 0.6 to 1.1 eV too narrow, and can close."], "caution": "Some of these results are doubtful; see the notes after them.", "structure": {"origin_choice": 2, "cell": {"a": 3.521, "c": 8.746}, "sites": [["Cu", "2a", 0.75, 0.25, 0], ["Al", "2c", 0.25, 0.25, 0.4087], ["O", "2b", 0.75, 0.25, 0.5], ["Se", "2c", 0.25, 0.25, 0.7985]], "relaxed_in": "r²SCAN", "starting_structure": "a calculated one from the Open Quantum Materials Database"}, "values": {"conductivity_W_per_m_K": null}, "ground_state": {"method": "r²SCAN", "program": "our DFT code", "energy_above_hull_meV_per_atom": 447, "magnetic_order": "none"}, "notes_on_the_results": {"notes": ["No conductivity was calculated, since the Boltzmann equation needs every phonon to be real.", "The imaginary modes weren't calculated again with more k-points, although too few can make one where the bands are steep.", "There are imaginary modes at 6 of the 6 wavevectors that were calculated. The lowest calculated mode is 139i cm⁻¹ at X. It has 99% of its kinetic energy on Se, and moves the atoms mostly perpendicular to c. Se moves furthest. So the crystal, as calculated, would distort at 0 K, unless zero-point motion prevents it. Heat can make such a structure stable, which harmonic phonons can't show."]}, "run_times": {"this_property": ["Our DFT code, r²SCAN single point (8 atoms, 800 k-points): 19 s on 4 vCPUs (AMD EPYC).", "Our DFT code, r²SCAN single point, 23 runs: from 21 s (8 atoms, 800 k-points) to 92 s (16 atoms, 400 k-points) on 16 vCPUs (AMD EPYC), summing to 19 min.", "phonopy, phonon spectrum and thermal properties from given force constants (8 atoms): 2 s on 4 vCPUs (AMD EPYC).", "phonopy, phonon density of states from given force constants (8 atoms): 2 s on 4 vCPUs (AMD EPYC).", "Together these used 5.1 vCPU-hours."]}}